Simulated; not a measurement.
{"material": "amorphous SiO₂/largely crystalline HfO₂ with an oxide layer of 75% Sc and 25% Mg", "family": "dipole layers between amorphous silica and largely crystalline hafnia", "design": {"dopant": "Mg", "codopant": "Sc", "share": 75}, "added_cations_1e14_per_cm2": {"Mg": 1.81, "Sc": 5.44}, "method": "Learned potentials made this structure. NEP89 quenched the two films, and PET-MAD relaxed them, and then, with every mass set to 25 u, melted the middle of the stack at 5000 K, held it at 3200 K for 4.5 ps, cooled it to 1400 K in 9 ps and then to 100 K, and relaxed it. r²SCAN at 500 eV (PAW, Γ point, dipole correction) then relaxed it for up to 12 steps, towards 0.12 eV/Å. Atoms tagged 0 stayed where the potentials put them, and those tagged 2 moved as one body. The undoped stacks' and crystalline oxides' values were calculated beforehand in the DFT code, with the same PAW files. A threshold shift is the vacuum step of a blank, which is the same stack with a layer of HfO₂, less this stack's.", "check_against_measurements": "This method missed its check: for six elements, differences between mean shifts were 0.32 V off, where 0.25 was allowed and predicting no change gives 0.44. That supports a large change's direction, and not its size. The other quantities are unchecked. Measured with Sc alone, in other stacks: −0.05 V for a whole film of its oxide, with fixed charge taken out (Adachi et al., ECS Transactions 11(4), 157, 2007).", "limits": "There is no silicon channel, gate metal or fixed charge, and the layer was put at the interface by hand. The potentials have no explicit long-range electrostatics. PET-MAD's energies favour large dipoles more than r²SCAN's do, so it probably exaggerates differences between layers. The slab's free faces can set its gap. The melt's height is fixed by an assumed volume for each oxide, which the added thickness mostly repeats.", "note": "This is one small glass. Its step scatters from glass to glass by 0.6 to 1.2 V, depending on the layer, so only the mean of many is a prediction. A state's shares are as the DFT code divides it among the atoms, and another division would give other shares.", "zero_of_the_shifts": "The blank only adds HfO₂ to HfO₂, which should shift nothing, yet its vacuum step lies 0.26 ± 0.05 V from that of the stack with no layer, for an unknown cause. So the zero of these shifts is unsure by about that much, and those from the blank were mostly more negative than the measured ones. This layer's mean shift is negative from the blank and positive from the stack with no layer, so the calculation doesn't show which way it moves a threshold.", "threshold_shift_of_all_cells_V": {"mean": -0.183, "standard_error": 0.07, "cells": 128, "mean_from_the_stack_with_no_layer": 0.082}, "r2SCAN": {"vacuum_step_hafnia_less_silica_eV": -1.784, "slab_gap_eV": 4.062, "highest_filled_state_shares": {"O": 0.94, "Si": 0.04, "Hf": 0.0, "Sc": 0.0, "Mg": 0.02}, "lowest_empty_state_shares": {"O": 0.29, "Si": 0.0, "Hf": 0.22, "Sc": 0.49, "Mg": 0.0}, "threshold_shift_V": 0.433, "largest_force_left_eV_per_angstrom": 0.101, "dopants": {"Mg": {"effective_coordination_number": 4.29, "oxygen_bond_angstrom": 2.01, "share_of_its_oxygens_on_Si": 0.57, "share_of_its_oxygens_on_Hf": 0.43}, "Sc": {"effective_coordination_number": 4.79, "oxygen_bond_angstrom": 2.082, "share_of_its_oxygens_on_Si": 0.35, "share_of_its_oxygens_on_Hf": 0.81}}, "Si_O_Si_bridges": 41, "oxygens_on_one_Si": 14, "O_O_bonds": 0}, "structure_from_the_learned_potentials": {"cell_angstrom": [10.5, 10.5, 28.0], "elements": "O O O O Si O O Si O Si O Si O O O O O Si Si O O Si Si Si O Si O O O Si O O O Si Si O O O Si O Si O O Si O Si O O Si O O O O O Si O O O O O O Si O Si Si O O O Si O O Si O O Hf O O O O O Hf O Hf Hf O O O Hf Hf O Hf Hf O O Hf Hf O O O O O O O O O Hf O O Hf Hf O O O O O O O Hf O O O Hf Hf Hf O Hf Hf O O O Hf O O O Hf O O O Hf O Hf O Hf O O Sc O O Sc Mg O Mg O Sc Sc O O Sc O O O Sc O", "tags": "1110101011001110101010100111111101010000011100000000000110011100111100011122121222121121222221111111221212212122121121211121112222122112211121221111111111111111111", "positions_angstrom": [[2.366, 4.879, 14.176], [8.111, 8.13, 9.69], [9.789, 1.983, 12.087], [5.884, 2.443, 5.337], [2.356, 10.037, 15.871], [0.564, 1.267, 5.252], [6.439, 9.266, 14.831], [8.22, 1.629, 8.137], [8.921, 5.845, 8.782], [2.943, 5.911, 10.05], [4.979, 0.571, 7.103], [3.121, 4.092, 7.52], [4.428, 7.316, 15.202], [4.551, 3.675, 11.186], [2.17, 2.991, 12.147], [8.508, 2.124, 5.098], [0.237, 8.762, 9.658], [9.2, 8.319, 5.715], [1.523, 8.211, 8.84], [8.0, 7.351, 5.109], [5.62, 0.787, 9.755], [5.835, 0.018, 8.356], [9.521, 8.198, 10.584], [1.862, 1.843, 8.615], [3.276, 1.653, 5.469], [4.266, 8.007, 8.829], [8.54, 2.033, 9.672], [3.284, 4.782, 8.966], [9.77, 6.625, 11.104], [1.817, 4.532, 12.662], [10.21, 4.009, 10.28], [1.686, 6.693, 9.368], [7.012, 6.582, 7.386], [9.208, 5.284, 10.25], [3.934, 6.487, 6.007], [2.957, 8.948, 9.131], [9.583, 1.3, 7.334], [5.411, 6.386, 5.313], [4.66, 1.943, 6.287], [0.157, 7.94, 5.065], [6.974, 6.236, 5.784], [1.398, 10.279, 14.619], [3.045, 2.02, 9.696], [9.931, 2.39, 10.492], [1.915, 0.639, 7.523], [9.534, 1.0, 5.731], [1.792, 3.168, 7.652], [2.84, 7.321, 5.148], [8.152, 7.243, 8.346], [7.395, 0.229, 7.949], [2.162, 9.77, 5.262], [4.149, 7.168, 7.449], [7.429, 4.682, 5.466], [3.195, 5.057, 6.232], [1.643, 8.293, 5.645], [2.308, 0.805, 16.938], [4.247, 6.922, 10.056], [9.048, 9.944, 5.464], [7.467, 2.858, 7.379], [9.243, 9.184, 11.8], [6.097, 9.736, 11.906], [5.121, 8.702, 15.648], [4.41, 3.12, 7.376], [1.981, 0.748, 5.878], [5.636, 0.708, 11.393], [0.589, 1.651, 9.637], [5.56, 8.944, 8.634], [0.323, 2.481, 15.263], [7.337, 3.072, 5.771], [9.196, 7.953, 7.318], [1.437, 8.235, 7.242], [3.489, 2.502, 11.206], [7.591, 0.708, 19.199], [0.486, 8.67, 19.19], [2.263, 0.574, 22.507], [0.51, 6.973, 22.931], [9.31, 3.538, 17.398], [2.266, 9.821, 20.922], [0.565, 0.678, 18.86], [5.764, 9.828, 20.919], [9.262, 0.576, 22.505], [5.763, 7.301, 21.12], [9.255, 10.057, 18.784], [5.763, 0.578, 22.503], [7.468, 6.003, 19.177], [7.758, 7.25, 13.286], [5.763, 2.051, 21.113], [5.789, 4.805, 18.704], [7.514, 8.415, 21.403], [7.514, 4.533, 22.876], [5.762, 5.828, 22.508], [0.514, 3.161, 21.405], [4.014, 4.532, 22.879], [0.55, 3.388, 19.212], [7.618, 9.135, 12.988], [0.482, 2.175, 17.459], [5.755, 8.515, 17.18], [8.886, 5.075, 15.018], [0.217, 4.727, 13.054], [3.959, 5.587, 17.845], [0.513, 4.531, 22.876], [9.264, 7.296, 21.11], [8.67, 9.031, 17.033], [7.516, 6.975, 22.93], [7.455, 8.657, 19.262], [7.514, 3.165, 21.402], [2.263, 7.294, 21.117], [2.294, 3.275, 17.281], [4.012, 8.413, 21.407], [9.33, 4.937, 18.872], [7.513, 9.783, 22.878], [0.511, 9.78, 22.873], [7.528, 3.514, 19.292], [2.263, 2.044, 21.115], [9.211, 0.967, 17.176], [3.962, 8.745, 19.277], [4.011, 6.974, 22.935], [6.89, 4.221, 15.401], [9.264, 2.047, 21.115], [6.684, 1.788, 11.975], [4.041, 3.477, 19.275], [2.292, 4.668, 18.744], [4.012, 3.164, 21.404], [3.576, 5.611, 15.712], [7.196, 4.047, 13.419], [2.311, 9.946, 18.81], [2.262, 5.824, 22.508], [5.762, 4.579, 20.921], [4.012, 1.724, 22.931], [4.014, 9.782, 22.88], [7.588, 2.174, 17.777], [7.512, 1.725, 22.928], [9.26, 9.824, 20.92], [8.671, 0.243, 14.038], [5.715, 9.947, 18.801], [9.264, 4.573, 20.919], [0.513, 1.722, 22.934], [1.923, 8.857, 16.959], [7.536, 7.349, 17.641], [4.032, 0.701, 18.87], [9.263, 5.827, 22.502], [4.906, 4.326, 15.155], [0.514, 8.41, 21.402], [2.265, 4.573, 20.924], [0.712, 5.916, 19.072], [8.644, 5.534, 13.033], [4.122, 1.128, 11.867], [9.34, 6.471, 17.458], [0.3, 4.552, 15.142], [7.914, 2.112, 13.396], [1.553, 5.765, 16.519], [6.371, 3.746, 11.615], [7.914, 4.876, 11.116], [0.647, 7.269, 17.606], [4.052, 2.179, 17.59], [3.947, 9.836, 15.564], [6.58, 5.721, 16.86], [0.164, 1.106, 13.807], [2.421, 5.525, 11.531], [5.858, 3.273, 17.378], [7.506, 2.28, 15.522], [7.762, 0.035, 15.856], [6.177, 0.659, 17.158]]}, "structure_after_r2SCAN": {"cell_angstrom": [10.5, 10.5, 28.0], "elements": "O O O O Si O O Si O Si O Si O O O O O Si Si O O Si Si Si O Si O O O Si O O O Si Si O O O Si O Si O O Si O Si O O Si O O O O O Si O O O O O O Si O Si Si O O O Si O O Si O O Hf O O O O O Hf O Hf Hf O O O Hf Hf O Hf Hf O O Hf Hf O O O O O O O O O Hf O O Hf Hf O O O O O O O Hf O O O Hf Hf Hf O Hf Hf O O O Hf O O O Hf O O O Hf O Hf O Hf O O Sc O O Sc Mg O Mg O Sc Sc O O Sc O O O Sc O", "tags": "1110101011001110101010100111111101010000011100000000000110011100111100011122121222121121222221111111221212212122121121211121112222122112211121221111111111111111111", "positions_angstrom": [[2.456, 4.912, 14.09], [8.143, 8.105, 9.706], [9.832, 2.081, 12.01], [5.884, 2.443, 5.337], [2.595, 10.13, 15.62], [0.564, 1.267, 5.252], [6.665, 9.341, 14.667], [8.22, 1.629, 8.137], [8.986, 5.859, 8.696], [3.002, 5.919, 10.02], [4.979, 0.571, 7.103], [3.121, 4.092, 7.52], [4.658, 7.377, 14.997], [4.589, 3.649, 11.185], [2.21, 2.956, 12.148], [8.508, 2.124, 5.098], [0.283, 8.78, 9.6], [9.2, 8.319, 5.715], [1.577, 8.221, 8.822], [8.0, 7.351, 5.109], [5.607, 0.822, 9.727], [5.835, 0.018, 8.356], [9.595, 8.192, 10.528], [1.862, 1.843, 8.615], [3.276, 1.653, 5.469], [4.305, 8.01, 8.818], [8.547, 2.074, 9.657], [3.317, 4.776, 8.955], [9.857, 6.613, 11.022], [1.888, 4.521, 12.608], [10.315, 4.023, 10.158], [1.743, 6.708, 9.359], [7.012, 6.582, 7.386], [9.299, 5.284, 10.142], [3.934, 6.487, 6.007], [3.006, 8.959, 9.12], [9.583, 1.3, 7.334], [5.411, 6.386, 5.313], [4.66, 1.943, 6.287], [0.157, 7.94, 5.065], [6.974, 6.236, 5.784], [1.617, 10.351, 14.383], [3.043, 2.017, 9.696], [9.961, 2.432, 10.419], [1.915, 0.639, 7.523], [9.534, 1.0, 5.731], [1.792, 3.168, 7.652], [2.84, 7.321, 5.148], [8.152, 7.243, 8.346], [7.395, 0.229, 7.949], [2.162, 9.77, 5.262], [4.149, 7.168, 7.449], [7.429, 4.682, 5.466], [3.195, 5.057, 6.232], [1.643, 8.293, 5.645], [2.558, 0.913, 16.667], [4.305, 6.922, 10.039], [9.048, 9.944, 5.464], [7.467, 2.858, 7.379], [9.394, 9.196, 11.737], [6.143, 9.714, 11.795], [5.338, 8.767, 15.45], [4.41, 3.12, 7.376], [1.981, 0.748, 5.878], [5.67, 0.702, 11.359], [0.594, 1.617, 9.618], [5.6, 8.94, 8.628], [0.538, 2.543, 15.064], [7.337, 3.072, 5.771], [9.196, 7.953, 7.318], [1.437, 8.235, 7.242], [3.531, 2.477, 11.192], [7.873, 0.841, 18.97], [0.743, 8.8, 18.954], [2.536, 0.723, 22.249], [0.784, 7.122, 22.673], [9.624, 3.667, 17.125], [2.54, 9.97, 20.665], [0.857, 0.796, 18.628], [6.037, 9.977, 20.661], [9.535, 0.725, 22.247], [6.037, 7.45, 20.862], [9.531, 10.165, 18.539], [6.036, 0.727, 22.246], [7.718, 6.144, 18.941], [7.832, 7.291, 13.106], [6.036, 2.2, 20.856], [6.036, 4.933, 18.46], [7.787, 8.564, 21.145], [7.787, 4.682, 22.618], [6.036, 5.977, 22.25], [0.788, 3.31, 21.147], [4.288, 4.681, 22.622], [0.822, 3.513, 18.959], [7.718, 9.17, 12.831], [0.781, 2.26, 17.218], [5.987, 8.601, 16.971], [8.972, 5.165, 14.849], [0.296, 4.736, 12.972], [4.204, 5.718, 17.616], [0.786, 4.68, 22.618], [9.537, 7.445, 20.852], [8.959, 9.12, 16.8], [7.79, 7.124, 22.672], [7.732, 8.788, 19.005], [7.787, 3.314, 21.144], [2.536, 7.443, 20.859], [2.565, 3.388, 17.033], [4.285, 8.562, 21.149], [9.59, 5.054, 18.621], [7.787, 9.932, 22.62], [0.785, 9.929, 22.616], [7.823, 3.659, 19.029], [2.536, 2.193, 20.857], [9.493, 1.065, 16.96], [4.228, 8.872, 19.026], [4.284, 7.123, 22.677], [7.03, 4.273, 15.218], [9.538, 2.196, 20.857], [6.732, 1.769, 11.933], [4.3, 3.618, 19.019], [2.523, 4.809, 18.493], [4.286, 3.313, 21.147], [3.748, 5.694, 15.522], [7.282, 4.086, 13.258], [2.589, 10.074, 18.554], [2.536, 5.973, 22.25], [6.036, 4.728, 20.663], [4.286, 1.873, 22.673], [4.288, 9.931, 22.622], [7.882, 2.279, 17.548], [7.785, 1.874, 22.67], [9.534, 9.973, 20.662], [8.876, 0.286, 13.856], [5.976, 10.067, 18.551], [9.537, 4.722, 20.661], [0.786, 1.871, 22.676], [2.168, 8.967, 16.723], [7.791, 7.448, 17.399], [4.29, 0.834, 18.59], [9.536, 5.976, 22.244], [5.019, 4.337, 15.034], [0.787, 8.559, 21.144], [2.539, 4.722, 20.666], [0.943, 6.062, 18.878], [8.731, 5.577, 12.877], [4.158, 1.105, 11.856], [9.588, 6.557, 17.195], [0.38, 4.625, 15.056], [8.081, 2.158, 13.228], [1.774, 5.845, 16.403], [6.444, 3.734, 11.485], [8.004, 4.854, 10.983], [0.867, 7.401, 17.391], [4.316, 2.316, 17.307], [4.186, 9.916, 15.326], [6.798, 5.828, 16.638], [0.355, 1.184, 13.623], [2.496, 5.506, 11.489], [6.138, 3.372, 17.164], [7.759, 2.356, 15.327], [8.023, 0.122, 15.652], [6.451, 0.762, 16.939]]}, "run_times": ["melt and quench of 2 cells with the learned potential PET-MAD, 64 runs (163 atoms): 2,967 to 6,470 s each on 4 vCPUs (AMD EPYC, Intel Xeon).", "r²SCAN relaxation, 128 runs (163 atoms): 99 to 826 s each on 16 vCPUs (AMD EPYC, Intel Xeon).", "HSE06 single point, 4 runs (163 atoms): 669 to 952 s each on 16 vCPUs (Intel Xeon)."]}